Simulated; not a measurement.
{"material": "amorphous Ta₅₀La₂₅Nb₂₅ oxide", "nominal_atomic_percent": {"La": 7.69, "Nb": 7.69, "O": 69.23, "Ta": 15.38}, "how_its_cells_were_made": "The learned potential PET-MAD-S 1.6 cooled 6 melts of about 104 atoms (starting temperature 3900 to 4400 K) at 86 to 97 K/ps, with its pressure corrected to DFT's, to 45% of their starting temperature, and then to 300 K in a few ps. VASP, in r²SCAN+rVV10 without spin, then relaxed each glass's atoms and volume at 0 K. Springs kept the hot anions from pairing. So fast a quench leaves more disorder than a real glass has, and the composition may really crystallise or unmix.", "cell": "Number 5 of 6. One cell's values scatter about the glass's.", "atoms_in_the_cell": {"La": 8, "Nb": 8, "O": 72, "Ta": 16}, "structure": {"method": "A learned potential's quench, last relaxed in r²SCAN+rVV10 by our DFT code.", "cubic_cell_side_angstrom": 11.493, "positions_angstrom": {"La": [[1.89, 4.63, 4.76], [3.41, 10.47, 7.9], [6.83, 6.66, 8.79], [9.73, 1.95, 6.87], [4.02, 3.83, 11.42], [8.16, 5.12, 5.1], [5.07, 7.2, 5.67], [0.65, 1.19, 9.54]], "Nb": [[3.49, 8.56, 2.29], [8.19, 0.16, 9.55], [10.86, 7.28, 3.12], [7.16, 6.61, 1.77], [10.59, 10.75, 3.64], [10.65, 2.45, 3.34], [9.78, 7.42, 11.09], [4.9, 5.01, 3.15]], "O": [[10.23, 3.61, 4.74], [5.43, 7.7, 10.4], [7.9, 8.37, 6.57], [11.09, 3.62, 1.91], [7.15, 8.5, 1.91], [8.76, 2.2, 2.67], [8.73, 10.76, 2.81], [7.66, 2.03, 9.09], [9.87, 0.51, 8.8], [10.52, 2.32, 10.69], [9.8, 6.24, 6.76], [3.35, 4.06, 9.19], [2.5, 6.94, 5.55], [5.68, 1.09, 4.54], [9.64, 9.94, 5.23], [6.17, 3.57, 3.01], [2.46, 2.57, 5.93], [0.86, 10.67, 4.64], [0.55, 1.1, 7.03], [5.5, 8.94, 7.69], [0.69, 6.52, 8.4], [4.28, 4.92, 4.88], [0.0, 7.99, 5.13], [8.29, 5.08, 2.41], [4.25, 7.12, 3.13], [2.6, 7.79, 0.84], [3.7, 9.31, 5.53], [3.41, 4.41, 2.27], [5.65, 5.68, 1.24], [2.25, 4.66, 7.18], [1.53, 9.28, 7.03], [4.12, 10.36, 3.04], [10.33, 6.79, 1.4], [9.01, 9.01, 0.15], [2.56, 8.11, 9.08], [6.3, 11.13, 1.22], [9.32, 7.16, 4.23], [10.79, 5.43, 10.49], [4.26, 6.46, 7.84], [1.08, 10.44, 9.33], [1.08, 2.32, 3.9], [11.0, 0.63, 2.45], [0.61, 6.01, 3.4], [1.41, 3.41, 11.1], [10.93, 3.81, 8.0], [6.5, 6.27, 3.73], [8.54, 11.47, 11.34], [6.1, 0.09, 10.0], [11.43, 8.24, 10.5], [8.59, 4.67, 8.95], [10.58, 8.78, 7.68], [3.75, 10.13, 10.15], [5.14, 2.74, 7.16], [6.53, 2.84, 0.31], [10.99, 9.18, 2.69], [4.49, 9.35, 0.76], [1.95, 8.71, 3.32], [3.95, 1.28, 0.08], [7.72, 0.38, 6.82], [3.06, 0.23, 5.45], [6.06, 4.6, 9.9], [2.85, 1.44, 8.47], [9.25, 7.1, 9.3], [7.83, 10.01, 8.7], [6.23, 9.78, 5.06], [6.73, 5.92, 6.63], [5.32, 11.4, 6.83], [10.58, 1.0, 4.86], [3.22, 6.15, 10.49], [7.99, 6.54, 0.09], [7.68, 2.86, 5.9], [8.78, 3.88, 0.19]], "Ta": [[3.73, 8.16, 10.74], [0.64, 8.71, 8.81], [7.58, 3.59, 10.16], [1.29, 1.0, 5.33], [2.72, 5.95, 8.63], [1.84, 8.62, 5.27], [4.68, 10.87, 4.71], [7.91, 10.19, 1.3], [4.9, 11.23, 11.34], [9.76, 8.25, 6.06], [6.34, 1.61, 6.2], [3.32, 2.99, 7.58], [7.67, 3.38, 1.77], [10.42, 5.52, 8.44], [11.16, 3.82, 0.01], [6.86, 9.95, 6.98]]}}, "density": {"method": "The volume that VASP's r²SCAN+rVV10 gave after the learned potential's quench.", "known_error": "It was 4% from the measured density (root mean square) in 45 oxide glasses and dense films.", "g_per_cm3": 6.46}, "thermal_conductivity": {"method": "Calculated by the harmonic theory of Allen and Feldman, in r²SCAN+rVV10 without spin, by our plane-wave PAW DFT code. That relaxed the cell's atoms again at its volume, to 0.003 eV/Å, and found its force constants by perturbation theory, at 500 eV and Γ. They were interpolated to 4×4×4 wavevectors, with the long-ranged forces of the Born charges. A mode's diffusivity sums its couplings to the others by the heat flux, and we gave that sum's delta function a Gaussian's standard deviation of 0.99 meV, which is four spacings of the lower half of the modes. The modes have Bose–Einstein statistics, and the structure is frozen at every temperature. Anharmonicity, the long free paths of sound waves, any electrons' heat and a film's interfaces are left out.", "known_error": "It usually reads low, and it failed its check on films. For about 55 bulk oxide glasses at room temperature, it gave a median 0.8 of the measured value, and 0.65 to 1.1 for eight in ten. About a quarter of those were measured as diffusivities, which we multiplied by our own heat capacities. For 19 oxide and nitride films the median was 0.8 too, but that range was 0.5 to 1.6, and it predicted the changes between one laboratory's films no better than assuming none. In–Zn and In–Ga–Zn oxides read 0.45 to 0.75, and no oxide of Hf or Zr could be checked. Other temperatures are nearly unchecked, and the cold values can be much lower still, as Si₃N₄'s was at 100 K.", "at_300_k_w_per_m_k": 0.625, "along_x_y_and_z_at_300_k_w_per_m_k": [0.618, 0.633, 0.623], "by_temperature_w_per_m_k": {"100 K": 0.333, "150 K": 0.442, "200 K": 0.522, "250 K": 0.581, "300 K": 0.625, "400 K": 0.682, "500 K": 0.715, "600 K": 0.736}}, "dielectric_response": {"method": "Perturbation theory in r²SCAN+rVV10 by our DFT code, on a shifted 2×2×2 mesh, with the ions' part from the harmonic modes at Γ. One soft mode can dominate that part in a cell.", "known_error": "These weren't themselves checked against measurements. In 356 oxide cells both constants were a median 2% above those of a method in VASP, whose static constant erred by about 25% against measured oxides. That one was 1.6 to 1.8 times too high for five of nine films with much La or Zr, and only 0.4 to 0.6 of the four highest measured constants, those of Nb₂O₅, SrTa₂O₆, LaLuO₃ and a bismuth borate.", "electronic_dielectric_constant": 4.17, "static_dielectric_constant": 19.1, "mean_born_charges_e": {"La": 4.49, "Nb": 5.88, "O": -2.41, "Ta": 5.67}}, "run_times": ["r²SCAN+rVV10 relaxation, perturbation theory with a field and Allen–Feldman sums in our DFT code (104 atoms): 752 s on 16 vCPUs (AMD EPYC)."]}